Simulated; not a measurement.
{"formula": "Mg2Pd3Au3", "space_group": "Pmmm", "property": "orbital make-up of the electronic states", "method": {"name": "r²SCAN, with Löwdin's projections of the states", "program": "our DFT code", "known_error": "In our tests on 61 crystals, our DFT code and VASP agreed within 0.05 eV on a centre and 1 point on a share nine times in ten, but another choice of orbitals often changes a share by 10 to 60% of itself, and typically moves a centre by 0.1 eV, or by 0.3 for an early metal's d and 0.7 for a metal's p."}, "notes": ["Our DFT code projects the states on free atoms' orbitals, made orthogonal by Löwdin's method, and our own script averages over energy, so counts and shares are approximate.", "A shell's centre is the mean energy of the middle 80% of its filled states, over all its element's atoms, and its marks are the means around their 10% and 90% points. Its count includes its share of the bonds, so a formally empty shell has one too.", "Energies are from the Fermi level, and states are counted down to −12 eV. A shell may have gaps between its marks, so its centre is a mean and needn't be a level. Weight in a distant band can pull a mark far out, and the centre too.", "Densities of states are of both spins, and are converged to about 5%, except beside narrow peaks and in dips. Those at the Fermi level are averaged over about 0.1 eV, so beside a steep edge they take in its tail.", "These states are calculated without spin–orbit coupling, which would split Au 5d."], "caution": "Some of these results are doubtful; see the notes after them.", "values": {"filled_shells": {"Pd 4d": {"electrons_per_atom": 9.5, "centre_eV": -2.42, "lower_mark_eV": -4.8, "upper_mark_eV": -1.0}, "Au 5d": {"electrons_per_atom": 9.8, "centre_eV": -4.49, "lower_mark_eV": -5.9, "upper_mark_eV": -2.1}}, "states_at_the_fermi_level_per_eV_per_atom": 0.21, "mean_states_per_eV_per_atom_in_ranges_from_the_fermi_level": {"−1.5 to 0 eV": 0.78, "−0.3 to 0 eV": 0.31, "0 to 0.3 eV": 0.17, "0 to 1.5 eV": 0.21}, "shares_at_the_fermi_level_percent": {"Pd 4d": 33, "Au 5d": 6, "the rest": 61}, "states_at_the_fermi_level_per_eV_per_atom_of_its_element": {"Pd 4d": 0.19, "Au 5d": 0.035}}, "structure": {"cell": {"a": 4.018, "b": 4.077, "c": 7.845}, "sites": [["Mg", "2q", 0, 0, 0.2413], ["Pd", "1b", 0.5, 0, 0], ["Pd", "1d", 0.5, 0, 0.5], ["Pd", "1e", 0, 0.5, 0], ["Au", "1g", 0, 0.5, 0.5], ["Au", "2t", 0.5, 0.5, 0.2455]], "relaxed_in": "r²SCAN", "starting_structure": "a calculated one from the Alexandria database"}, "ground_state": {"method": "r²SCAN", "program": "our DFT code", "energy_above_hull_meV_per_atom": 0, "magnetic_order": "none"}, "notes_on_the_results": {"notes": ["Within 1.5 eV of the Fermi level the density of states, per eV and atom and averaged over about 0.1 eV, is highest (1.28) at −0.85 eV. Within 1.5 eV of the Fermi level it is lowest (0.14) at +0.50 eV.", "The rest of the states lies in shells that aren't named, such as most elements' outer s, or in no orbital, as between the atoms. At the Fermi level it is so large that the named shells are a poor description. Most metals' empty p shells aren't projected on, so their neighbours' counts and shares take in part of that weight."]}, "run_times": {"this_property": ["Our DFT code, r²SCAN single point with density of states (8 atoms, 405 k-points, 2,304-point k-mesh for the density of states): 23 s on 16 vCPUs (AMD EPYC)."]}}